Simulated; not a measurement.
{"material": "TiPt₃ on Ge(110)", "family": "metallic compounds on silicon and germanium", "design": {"semiconductor": "Ge", "face": "(110)", "contact": "TiPt3"}, "name": "TiPt₃ on Ge(110)", "semiconductor": "Ge", "semiconductor_face": "(110)", "contact": "TiPt3", "contact_structure": "relaxed from COD 1539263", "contact_space_group": "Pm-3m", "spin": "none, so any magnetic order is left out", "terminating_element": null, "segregated_element": null, "method": "Periodic cells of alternating semiconductor and contact, each with two interfaces and its own orientation of the contact, which takes the strain. The learned potential PET-MAD chose each cell's endings and arrangement. Our DFT code then relaxed all but the semiconductor's middle in r²SCAN (PAW, 480 eV). A barrier joins r²SCAN's Fermi level to the bulk's HSE06 band edges through the electrostatic potential in that middle, with spin–orbit coupling in the valence edge. It and the interface energy are means of the cell's two interfaces. The interface energy is against the bulk semiconductor and the strained contact, whose strain energy is the learned potential's, at the chemical potentials given, which are in the middle of any range that is left free, and against the pure element for any added atoms. That with no reservoir has each cell at the potentials that favour it least, of those that the two crystals allow. A relaxation has settled once its forces are under 0.12 eV/Å and the next step promises under 0.03 eV, or once they are under 0.35 eV/Å and two steps have gained under 0.03 eV.", "check_against_measurements": {"summary": "This method failed its comparison with measurements on such contacts. Against published barriers of 12 compound contacts on Si and Ge, half of them sputtered nitrides and most with one reading, it was 0.30 eV off (root mean square). The difference between two contacts was 0.36 eV off, which is worse than the 0.26 eV of predicting none, and had the right sign in only 7 of 18 pairs that differ by 0.2 eV or more. Three of the nitrides, including the worst miss, had an amorphous layer at the interface, which the calculation lacks, but it fails without them too. SiGe and interface energies are unchecked. So these values are this method's, and aren't known to be a real contact's.", "properties": {}}, "known_limit": "In the comparison with measurements, six of the seven contacts on Ge whose electron barriers were calculated under 0.35 eV measure 0.49 to 0.60 eV. So a low calculated electron barrier on Ge, or a high one for holes, is probably not a real contact's.", "notes": ["every interface is clean and at 0 K; the search lets the outer 3 to 4 Å of each crystal mix, which for a reactive metal can take up most or all of the contact, as that may be only 11 Å thick", "the search is short and can miss the lowest arrangement, and the barriers have no image lowering or band bending", "the k-mesh is shifted to leave out the zone's centre, so states at a band's very edge aren't sampled; a negative barrier means that the Fermi level lies in the band, and its size is rough", "VASP supplied the band edges' small steps from the k-mesh to the true extrema, and the spin–orbit shift"], "caution": "Some of these results are doubtful; see the notes after them.", "electron_barrier_eV": 0.49, "hole_barrier_eV": 0.16, "hse06_band_gap_eV": 0.65, "interface_energy_J_per_m2": 0.49, "interface_energy_with_no_reservoir_J_per_m2": 1.15, "values_are": "means over the cells", "cells_without_a_result": 0, "barrier_standard_error_eV": 0.07, "barrier_standard_error_is": "from the 0.14 eV by which such a contact's cells usually scatter", "chemical_potentials_against_the_elements_eV": {"Ge": 0.0, "Ti": -1.84, "Pt": -0.61}, "cells": [{"contact_face": "(110)", "contact_strains_percent": [2.4, 2.4], "area_angstrom2": 68.3, "formula": "Ge78Pt53Ti15", "electron_barrier_eV": 0.62, "hole_barrier_eV": 0.03, "interface_energy_J_per_m2": 0.43, "k_mesh": [4, 4, 1], "largest_force_eV_per_angstrom": 0.115, "relaxation_settled": true, "thickest_mixed_layer_angstrom": 2.0, "contact_atoms": 68, "contact_atoms_over_3.6_angstrom_from_the_semiconductors": 36, "structure_from_the_learned_potential": {"lattice_angstrom": [[4.013, 5.676, 0.0], [-8.027, 5.676, 0.0], [-4.024, -0.007, 41.152]], "species": ["Pt", "Pt", "Pt", "Pt", "Pt", "Pt", "Ti", "Pt", "Pt", "Ti", "Ti", "Pt", "Ge", "Ge", "Pt", "Pt", "Pt", "Pt", "Ge", "Pt", "Pt", "Ge", "Pt", "Ge", "Ge", "Ge", "Ge", "Ge", "Ge", "Ge", "Ge", "Ge", "Ge", "Ge", "Ge", "Ge", "Ge", "Ge", "Ge", "Ge", "Ge", "Ge", "Ge", "Ge", "Ge", "Ge", "Ge", "Ge", "Ge", "Ge", "Ge", "Ge", "Ge", "Ge", "Ge", "Ge", "Ge", "Ge", "Ge", "Ge", "Ge", "Ge", "Ge", "Ge", "Ge", "Ge", "Ge", "Ge", "Ge", "Ge", "Ge", "Ge", "Ge", "Ge", "Ge", "Ge", "Ge", "Ge", "Ge", "Ge", "Ge", "Ge", "Ge", "Ge", "Ge", "Ge", "Ge", "Ge", "Ge", "Ge", "Ge", "Ge", "Ge", "Pt", "Ge", "Pt", "Pt", "Ge", "Pt", "Pt", "Pt", "Pt", "Ge", "Ge", "Pt", "Ti", "Ti", "Pt", "Pt", "Ti", "Pt", "Pt", "Pt", "Pt", "Pt", "Pt", "Pt", "Pt", "Pt", "Ti", "Ti", "Ti", "Pt", "Pt", "Pt", "Pt", "Pt", "Pt", "Pt", "Pt", "Pt", "Ti", "Ti", "Ti", "Pt", "Pt", "Pt", "Pt", "Pt", "Pt", "Pt", "Pt", "Pt", "Ti", "Ti", "Ti"], "cartesian_positions_angstrom": [[-2.385, 4.185, -16.513], [-3.79, 7.993, -16.501], [-1.05, 8.948, -16.491], [-6.456, 7.059, -16.47], [0.32, 5.146, -16.432], [2.881, 6.094, -16.384], [-4.449, 5.625, -15.264], [-1.703, 6.626, -15.208], [-3.124, 10.307, -15.157], [0.862, 7.616, -15.077], [2.388, 3.562, -14.995], [-0.381, 2.815, -15.014], [-0.183, 5.111, -13.935], [-0.752, 0.618, -13.852], [-3.699, 7.75, -13.788], [-2.551, 4.325, -13.786], [-1.113, 9.005, -13.741], [-6.363, 6.957, -13.656], [-4.418, 5.6, -12.548], [-4.2, 10.079, -12.247], [1.361, 5.959, -12.186], [-3.247, 2.662, -12.119], [-0.487, 3.59, -11.877], [1.892, 2.915, -11.813], [-2.455, 8.467, -11.787], [-1.432, 1.855, -10.365], [-0.157, 5.391, -10.271], [-7.909, 5.602, -10.146], [-4.084, 5.683, -10.047], [-2.031, 6.979, -9.93], [-6.0, 7.131, -9.852], [-1.992, 2.79, -8.104], [-4.022, 4.198, -8.066], [-4.036, 9.977, -8.054], [-0.018, 4.298, -8.037], [-2.046, 8.497, -8.012], [1.985, 2.905, -7.942], [-2.007, 7.095, -6.02], [-6.02, 7.095, -6.02], [2.007, 7.095, -6.02], [-4.013, 5.676, -6.02], [-8.027, 5.676, -6.02], [0.0, 5.676, -6.02], [-4.013, 4.257, -4.013], [-4.013, 9.932, -4.013], [0.0, 4.257, -4.013], [-2.007, 8.514, -4.013], [-6.02, 8.514, -4.013], [-2.007, 2.838, -4.013], [-2.007, 7.095, -2.007], [-6.02, 7.095, -2.007], [2.007, 7.095, -2.007], [-4.013, 5.676, -2.007], [-8.027, 5.676, -2.007], [0.0, 5.676, -2.007], [-4.013, 4.257, 0.0], [-4.013, 9.932, 0.0], [0.0, 4.257, 0.0], [-2.007, 8.514, 0.0], [-6.02, 8.514, 0.0], [-2.007, 2.838, 0.0], [-2.007, 7.095, 2.007], [-6.02, 7.095, 2.007], [2.007, 7.095, 2.007], [-4.013, 5.676, 2.007], [-8.027, 5.676, 2.007], [0.0, 5.676, 2.007], [-4.013, 4.257, 4.013], [-4.013, 9.932, 4.013], [0.0, 4.257, 4.013], [-2.007, 8.514, 4.013], [-6.02, 8.514, 4.013], [-2.007, 2.838, 4.013], [-2.007, 7.095, 6.02], [-6.02, 7.095, 6.02], [2.007, 7.095, 6.02], [-4.013, 5.676, 6.02], [-8.027, 5.676, 6.02], [0.0, 5.676, 6.02], [-2.03, 2.901, 7.942], [1.966, 2.82, 8.013], [-4.034, 4.294, 8.033], [-0.026, 4.299, 8.053], [-4.024, 9.872, 8.062], [-1.996, 8.464, 8.105], [-1.989, 1.447, 9.849], [-6.042, 6.974, 9.927], [3.943, 5.681, 10.046], [0.11, 5.6, 10.145], [-4.171, 5.383, 10.268], [-1.436, 7.532, 10.367], [1.555, 2.786, 11.782], [-2.12, 2.901, 11.812], [-4.496, 3.586, 11.876], [-3.259, 8.323, 12.113], [-2.653, 5.946, 12.183], [-0.19, 4.396, 12.24], [3.606, 5.592, 12.545], [1.661, 6.95, 13.66], [-5.132, 8.997, 13.741], [-2.554, 9.987, 13.784], [0.312, 2.067, 13.784], [-0.756, 6.287, 13.848], [-4.203, 5.105, 13.932], [-0.389, 8.483, 15.011], [-1.632, 3.555, 14.989], [-3.157, 7.609, 15.07], [0.881, 4.622, 15.154], [-5.723, 6.618, 15.205], [3.574, 5.617, 15.262], [-1.141, 6.084, 16.383], [-3.699, 5.137, 16.429], [1.564, 7.05, 16.469], [-5.071, 8.94, 16.49], [0.215, 2.308, 16.499], [-2.393, 9.852, 16.511], [3.598, 5.618, 17.876], [-1.77, 3.725, 17.824], [-3.071, 7.499, 17.832], [0.897, 4.675, 17.83], [-0.417, 8.447, 17.812], [-5.726, 6.552, 17.863], [-5.093, 8.917, 19.214], [1.582, 7.032, 19.209], [-3.754, 5.141, 19.2], [0.254, 2.309, 19.218], [-1.074, 6.081, 19.188], [-2.412, 9.869, 19.22], [0.918, 4.671, 20.575], [-0.414, 8.448, 20.575], [-5.758, 6.561, 20.574], [-1.739, 3.714, 20.575], [-3.1, 7.509, 20.574], [3.594, 5.623, 20.575], [0.252, 2.31, 21.933], [-1.076, 6.082, 21.962], [-2.414, 9.87, 21.929], [1.582, 7.032, 21.941], [-3.754, 5.142, 21.949], [-5.094, 8.918, 21.936], [-1.773, 3.727, 23.325], [-3.074, 7.501, 23.317], [3.596, 5.619, 23.274], [-0.421, 8.448, 23.338], [-5.729, 6.554, 23.286], [0.894, 4.676, 23.318]]}, "structure_relaxed_in_r2scan": {"lattice_angstrom": [[4.013, 5.676, 0.0], [-8.027, 5.676, 0.0], [-4.008, -0.02, 41.102]], "species": ["Pt", "Pt", "Pt", "Pt", "Pt", "Pt", "Ti", "Pt", "Pt", "Ti", "Ti", "Pt", "Ge", "Ge", "Pt", "Pt", "Pt", "Pt", "Ge", "Pt", "Pt", "Ge", "Pt", "Ge", "Ge", "Ge", "Ge", "Ge", "Ge", "Ge", "Ge", "Ge", "Ge", "Ge", "Ge", "Ge", "Ge", "Ge", "Ge", "Ge", "Ge", "Ge", "Ge", "Ge", "Ge", "Ge", "Ge", "Ge", "Ge", "Ge", "Ge", "Ge", "Ge", "Ge", "Ge", "Ge", "Ge", "Ge", "Ge", "Ge", "Ge", "Ge", "Ge", "Ge", "Ge", "Ge", "Ge", "Ge", "Ge", "Ge", "Ge", "Ge", "Ge", "Ge", "Ge", "Ge", "Ge", "Ge", "Ge", "Ge", "Ge", "Ge", "Ge", "Ge", "Ge", "Ge", "Ge", "Ge", "Ge", "Ge", "Ge", "Ge", "Ge", "Pt", "Ge", "Pt", "Pt", "Ge", "Pt", "Pt", "Pt", "Pt", "Ge", "Ge", "Pt", "Ti", "Ti", "Pt", "Pt", "Ti", "Pt", "Pt", "Pt", "Pt", "Pt", "Pt", "Pt", "Pt", "Pt", "Ti", "Ti", "Ti", "Pt", "Pt", "Pt", "Pt", "Pt", "Pt", "Pt", "Pt", "Pt", "Ti", "Ti", "Ti", "Pt", "Pt", "Pt", "Pt", "Pt", "Pt", "Pt", "Pt", "Pt", "Ti", "Ti", "Ti"], "cartesian_positions_angstrom": [[-2.418, 4.19, -16.501], [-3.802, 8.006, -16.477], [-1.077, 8.951, -16.492], [-6.453, 7.074, -16.484], [0.252, 5.17, -16.425], [2.874, 6.114, -16.378], [-4.466, 5.613, -15.231], [-1.748, 6.618, -15.178], [-3.118, 10.347, -15.161], [0.851, 7.639, -14.945], [2.389, 3.578, -14.904], [-0.387, 2.816, -15.035], [-0.207, 5.13, -13.907], [-0.734, 0.614, -13.834], [-3.709, 7.787, -13.764], [-2.564, 4.296, -13.769], [-1.137, 9.012, -13.776], [-6.351, 6.972, -13.688], [-4.423, 5.598, -12.553], [-4.292, 10.031, -12.215], [1.376, 6.02, -12.209], [-3.359, 2.75, -11.962], [-0.526, 3.598, -11.871], [1.824, 2.881, -11.799], [-2.455, 8.521, -11.751], [-1.39, 1.799, -10.373], [-0.103, 5.395, -10.28], [-7.884, 5.563, -10.118], [-4.04, 5.681, -10.056], [-1.983, 6.991, -9.934], [-5.97, 7.102, -9.851], [-1.991, 2.778, -8.118], [-4.008, 4.196, -8.056], [-4.021, 9.959, -8.033], [-0.005, 4.279, -8.042], [-2.028, 8.498, -7.999], [1.997, 2.887, -7.938], [-2.007, 7.095, -6.02], [-6.02, 7.095, -6.02], [2.007, 7.095, -6.02], [-4.013, 5.676, -6.02], [-8.027, 5.676, -6.02], [0.0, 5.676, -6.02], [-4.013, 4.257, -4.013], [-4.013, 9.932, -4.013], [0.0, 4.257, -4.013], [-2.007, 8.514, -4.013], [-6.02, 8.514, -4.013], [-2.007, 2.838, -4.013], [-2.007, 7.095, -2.007], [-6.02, 7.095, -2.007], [2.007, 7.095, -2.007], [-4.013, 5.676, -2.007], [-8.027, 5.676, -2.007], [0.0, 5.676, -2.007], [-4.013, 4.257, 0.0], [-4.013, 9.932, 0.0], [0.0, 4.257, 0.0], [-2.007, 8.514, 0.0], [-6.02, 8.514, 0.0], [-2.007, 2.838, 0.0], [-2.007, 7.095, 2.007], [-6.02, 7.095, 2.007], [2.007, 7.095, 2.007], [-4.013, 5.676, 2.007], [-8.027, 5.676, 2.007], [0.0, 5.676, 2.007], [-4.013, 4.257, 4.013], [-4.013, 9.932, 4.013], [0.0, 4.257, 4.013], [-2.007, 8.514, 4.013], [-6.02, 8.514, 4.013], [-2.007, 2.838, 4.013], [-2.007, 7.095, 6.02], [-6.02, 7.095, 6.02], [2.007, 7.095, 6.02], [-4.013, 5.676, 6.02], [-8.027, 5.676, 6.02], [0.0, 5.676, 6.02], [-2.017, 2.884, 7.942], [1.985, 2.82, 8.001], [-4.018, 4.279, 8.045], [-0.008, 4.282, 8.035], [-4.007, 9.87, 8.058], [-1.99, 8.452, 8.12], [-1.958, 1.421, 9.855], [-5.996, 6.988, 9.938], [3.987, 5.677, 10.062], [0.138, 5.559, 10.123], [-4.116, 5.392, 10.286], [-1.393, 7.473, 10.378], [1.558, 2.836, 11.76], [-2.189, 2.87, 11.807], [-4.536, 3.594, 11.878], [-3.364, 8.42, 11.97], [-2.637, 6.015, 12.217], [-0.279, 4.346, 12.22], [3.607, 5.59, 12.561], [1.676, 6.96, 13.697], [-5.15, 9.001, 13.787], [-2.562, 9.958, 13.778], [0.305, 2.101, 13.775], [-0.732, 6.276, 13.844], [-4.216, 5.117, 13.917], [-0.386, 8.478, 15.047], [-1.624, 3.566, 14.915], [-3.16, 7.624, 14.954], [0.896, 4.658, 15.172], [-5.759, 6.605, 15.188], [3.563, 5.601, 15.241], [-1.137, 6.1, 16.391], [-3.761, 5.155, 16.438], [1.576, 7.06, 16.495], [-5.089, 8.937, 16.504], [0.213, 2.316, 16.489], [-2.417, 9.851, 16.513], [3.598, 5.628, 17.864], [-1.766, 3.753, 17.784], [-3.088, 7.497, 17.801], [0.898, 4.7, 17.796], [-0.426, 8.454, 17.776], [-5.746, 6.543, 17.818], [-5.104, 8.927, 19.206], [1.586, 7.06, 19.205], [-3.759, 5.133, 19.192], [0.251, 2.322, 19.203], [-1.079, 6.099, 19.175], [-2.428, 9.86, 19.21], [0.911, 4.685, 20.559], [-0.423, 8.453, 20.559], [-5.763, 6.561, 20.559], [-1.746, 3.726, 20.559], [-3.1, 7.51, 20.558], [3.59, 5.625, 20.558], [0.252, 2.32, 21.913], [-1.078, 6.096, 21.942], [-2.428, 9.859, 21.907], [1.587, 7.059, 21.911], [-3.758, 5.132, 21.926], [-5.103, 8.926, 21.91], [-1.764, 3.749, 23.332], [-3.085, 7.494, 23.315], [3.599, 5.624, 23.252], [-0.424, 8.45, 23.341], [-5.744, 6.539, 23.297], [0.899, 4.697, 23.32]]}}, {"contact_face": "(110)", "contact_strains_percent": [2.4, 2.4], "area_angstrom2": 45.6, "formula": "Ge56Pt30Ti8", "electron_barrier_eV": 0.51, "hole_barrier_eV": 0.14, "interface_energy_J_per_m2": 0.6, "k_mesh": [4, 4, 1], "largest_force_eV_per_angstrom": 0.094, "relaxation_settled": true, "thickest_mixed_layer_angstrom": 0.9, "contact_atoms": 38, "contact_atoms_over_3.6_angstrom_from_the_semiconductors": 20, "structure_from_the_learned_potential": {"lattice_angstrom": [[4.013, 5.676, 0.0], [-4.013, 5.676, 0.0], [-0.24, -4.879, 41.038]], "species": ["Pt", "Pt", "Ti", "Ti", "Pt", "Pt", "Pt", "Pt", "Ge", "Ge", "Pt", "Pt", "Ge", "Ge", "Ge", "Ge", "Ge", "Ge", "Ge", "Ge", "Ge", "Ge", "Ge", "Ge", "Ge", "Ge", "Ge", "Ge", "Ge", "Ge", "Ge", "Ge", "Ge", "Ge", "Ge", "Ge", "Ge", "Ge", "Ge", "Ge", "Ge", "Ge", "Ge", "Ge", "Ge", "Ge", "Ge", "Ge", "Ge", "Ge", "Ge", "Ge", "Ge", "Ge", "Ge", "Ge", "Ge", "Ge", "Ge", "Ge", "Ge", "Ge", "Ge", "Ge", "Ge", "Ge", "Pt", "Pt", "Pt", "Pt", "Ti", "Ti", "Pt", "Pt", "Pt", "Pt", "Pt", "Pt", "Pt", "Pt", "Ti", "Ti", "Pt", "Pt", "Pt", "Pt", "Pt", "Pt", "Ti", "Ti", "Pt", "Pt", "Pt", "Pt"], "cartesian_positions_angstrom": [[-1.763, 3.838, -17.75], [2.25, 3.837, -17.753], [-1.764, 6.696, -17.626], [2.25, 6.696, -17.62], [0.123, 2.361, -16.281], [0.123, 8.036, -16.282], [-3.61, 5.274, -16.11], [0.402, 5.274, -16.111], [-1.668, 3.942, -15.225], [2.345, 3.943, -15.229], [-2.022, 7.302, -14.36], [1.991, 7.3, -14.359], [-0.024, 6.018, -13.763], [-0.023, 0.343, -13.763], [2.02, 8.485, -12.193], [-1.993, 8.485, -12.193], [0.013, 4.262, -12.006], [0.013, 9.938, -12.006], [2.009, 7.106, -10.098], [-2.004, 7.106, -10.099], [0.003, 5.67, -10.017], [0.003, 11.346, -10.018], [2.009, 8.499, -8.056], [-2.005, 8.499, -8.056], [0.002, 4.25, -8.017], [0.002, 9.926, -8.017], [-2.007, 7.095, -6.02], [2.007, 7.095, -6.02], [-4.013, 5.676, -6.02], [0.0, 5.676, -6.02], [0.0, 9.932, -4.013], [0.0, 4.257, -4.013], [-2.007, 8.514, -4.013], [-2.007, 2.838, -4.013], [-2.007, 7.095, -2.007], [2.007, 7.095, -2.007], [-4.013, 5.676, -2.007], [0.0, 5.676, -2.007], [0.0, 9.932, 0.0], [0.0, 4.257, 0.0], [-2.007, 8.514, 0.0], [-2.007, 2.838, 0.0], [-2.007, 7.095, 2.007], [2.007, 7.095, 2.007], [-4.013, 5.676, 2.007], [0.0, 5.676, 2.007], [0.0, 9.932, 4.013], [0.0, 4.257, 4.013], [-2.007, 8.514, 4.013], [-2.007, 2.838, 4.013], [-2.007, 7.095, 6.02], [2.007, 7.095, 6.02], [-4.013, 5.676, 6.02], [0.0, 5.676, 6.02], [0.024, 4.238, 8.0], [-0.026, 9.913, 7.998], [2.006, 8.544, 8.035], [-2.008, 8.459, 8.101], [0.034, 5.683, 9.956], [-0.036, 11.359, 9.952], [2.006, 7.185, 10.079], [-2.009, 7.025, 10.181], [-0.768, 10.328, 12.036], [0.774, 4.649, 12.037], [2.006, 8.021, 12.52], [-2.002, 7.191, 12.702], [0.017, 8.814, 13.757], [-0.021, 3.142, 13.759], [0.052, 0.352, 13.87], [-0.047, 6.026, 13.87], [-2.005, 4.643, 15.099], [2.01, 4.66, 15.191], [2.009, 7.419, 15.254], [-2.004, 7.546, 15.327], [0.024, 8.924, 16.543], [-0.021, 3.247, 16.545], [-0.001, 0.385, 16.598], [0.003, 6.061, 16.598], [2.008, 4.638, 17.911], [-2.005, 4.646, 17.904], [-2.006, 7.48, 17.944], [2.007, 7.482, 17.903], [0.0, 8.895, 19.29], [0.001, 3.22, 19.291], [0.0, 6.051, 19.328], [0.003, 0.375, 19.328], [-2.003, 7.475, 20.686], [2.01, 7.475, 20.679], [-2.008, 4.646, 20.622], [2.005, 4.644, 20.635], [0.003, 6.099, 22.087], [0.002, 0.423, 22.086], [0.01, 3.225, 22.022], [0.009, 8.9, 22.022]]}, "structure_relaxed_in_r2scan": {"lattice_angstrom": [[4.013, 5.676, 0.0], [-4.013, 5.676, 0.0], [-0.184, -4.782, 41.007]], "species": ["Pt", "Pt", "Ti", "Ti", "Pt", "Pt", "Pt", "Pt", "Ge", "Ge", "Pt", "Pt", "Ge", "Ge", "Ge", "Ge", "Ge", "Ge", "Ge", "Ge", "Ge", "Ge", "Ge", "Ge", "Ge", "Ge", "Ge", "Ge", "Ge", "Ge", "Ge", "Ge", "Ge", "Ge", "Ge", "Ge", "Ge", "Ge", "Ge", "Ge", "Ge", "Ge", "Ge", "Ge", "Ge", "Ge", "Ge", "Ge", "Ge", "Ge", "Ge", "Ge", "Ge", "Ge", "Ge", "Ge", "Ge", "Ge", "Ge", "Ge", "Ge", "Ge", "Ge", "Ge", "Ge", "Ge", "Pt", "Pt", "Pt", "Pt", "Ti", "Ti", "Pt", "Pt", "Pt", "Pt", "Pt", "Pt", "Pt", "Pt", "Ti", "Ti", "Pt", "Pt", "Pt", "Pt", "Pt", "Pt", "Ti", "Ti", "Pt", "Pt", "Pt", "Pt"], "cartesian_positions_angstrom": [[-1.835, 3.711, -17.731], [2.179, 3.713, -17.733], [-1.786, 6.635, -17.6], [2.228, 6.634, -17.596], [0.076, 2.302, -16.255], [0.076, 7.977, -16.256], [-3.596, 5.214, -16.167], [0.418, 5.214, -16.166], [-1.647, 3.97, -15.218], [2.366, 3.966, -15.223], [-2.013, 7.359, -14.301], [2.001, 7.36, -14.301], [-0.012, 6.008, -13.821], [-0.012, 0.333, -13.822], [2.038, 8.508, -12.139], [-1.975, 8.507, -12.139], [0.031, 4.289, -12.01], [0.031, 9.964, -12.012], [2.019, 7.119, -10.066], [-1.994, 7.118, -10.065], [0.012, 5.69, -10.0], [0.012, 11.366, -10.001], [2.014, 8.515, -8.039], [-1.999, 8.515, -8.039], [0.008, 4.265, -8.014], [0.008, 9.941, -8.014], [-2.007, 7.095, -6.02], [2.007, 7.095, -6.02], [-4.013, 5.676, -6.02], [0.0, 5.676, -6.02], [0.0, 9.932, -4.013], [0.0, 4.257, -4.013], [-2.007, 8.514, -4.013], [-2.007, 2.838, -4.013], [-2.007, 7.095, -2.007], [2.007, 7.095, -2.007], [-4.013, 5.676, -2.007], [0.0, 5.676, -2.007], [0.0, 9.932, 0.0], [0.0, 4.257, 0.0], [-2.007, 8.514, 0.0], [-2.007, 2.838, 0.0], [-2.007, 7.095, 2.007], [2.007, 7.095, 2.007], [-4.013, 5.676, 2.007], [0.0, 5.676, 2.007], [0.0, 9.932, 4.013], [0.0, 4.257, 4.013], [-2.007, 8.514, 4.013], [-2.007, 2.838, 4.013], [-2.007, 7.095, 6.02], [2.007, 7.095, 6.02], [-4.013, 5.676, 6.02], [0.0, 5.676, 6.02], [0.022, 4.236, 7.982], [-0.02, 9.912, 7.982], [2.008, 8.546, 8.026], [-2.006, 8.467, 8.085], [0.028, 5.676, 9.937], [-0.024, 11.352, 9.936], [2.009, 7.16, 10.051], [-2.004, 7.027, 10.159], [-0.765, 10.324, 12.01], [0.773, 4.647, 12.01], [2.01, 8.009, 12.494], [-2.003, 7.278, 12.67], [0.04, 8.82, 13.74], [-0.034, 3.146, 13.741], [0.065, 0.333, 13.86], [-0.057, 6.008, 13.86], [-2.003, 4.644, 15.122], [2.011, 4.671, 15.19], [2.01, 7.441, 15.238], [-2.003, 7.508, 15.295], [0.02, 8.918, 16.538], [-0.013, 3.242, 16.538], [0.003, 0.396, 16.589], [0.006, 6.071, 16.588], [2.01, 4.636, 17.874], [-2.003, 4.644, 17.886], [-2.002, 7.493, 17.907], [2.011, 7.492, 17.875], [-0.003, 8.894, 19.281], [0.004, 3.218, 19.281], [0.002, 6.057, 19.31], [0.001, 0.381, 19.311], [-2.01, 7.474, 20.693], [2.003, 7.475, 20.684], [-1.997, 4.659, 20.621], [2.017, 4.657, 20.633], [0.002, 6.072, 22.049], [-0.003, 0.397, 22.049], [-0.011, 3.215, 22.005], [-0.01, 8.89, 22.005]]}}, {"contact_face": "(100)", "contact_strains_percent": [2.4, -3.5], "area_angstrom2": 91.1, "formula": "Ge111Pt67Ti18", "electron_barrier_eV": 0.35, "hole_barrier_eV": 0.31, "interface_energy_J_per_m2": 0.39, "rough_electron_barriers_at_the_semiconductors_upper_and_lower_faces_from_the_field_in_its_middle_eV": [0.49, 0.21], "k_mesh": [6, 2, 1], "largest_force_eV_per_angstrom": 0.093, "relaxation_settled": true, "thickest_mixed_layer_angstrom": 0.7, "contact_atoms": 85, "contact_atoms_over_3.6_angstrom_from_the_semiconductors": 52, "structure_from_the_learned_potential": {"lattice_angstrom": [[0.0, 5.676, 0.0], [-16.053, 0.0, 0.0], [0.665, -2.74, 42.038]], "species": ["Pt", "Pt", "Pt", "Pt", "Pt", "Ti", "Ti", "Ti", "Ti", "Ti", "Pt", "Ti", "Pt", "Pt", "Pt", "Pt", "Pt", "Pt", "Pt", "Pt", "Pt", "Pt", "Pt", "Pt", "Ge", "Ge", "Ge", "Ge", "Ge", "Ge", "Ge", "Ge", "Ge", "Ge", "Ge", "Ge", "Ge", "Ge", "Ge", "Ge", "Ge", "Ge", "Ge", "Ge", "Ge", "Ge", "Ge", "Ge", "Ge", "Ge", "Ge", "Ge", "Ge", "Ge", "Ge", "Ge", "Ge", "Ge", "Ge", "Ge", "Ge", "Ge", "Ge", "Ge", "Ge", "Ge", "Ge", "Ge", "Ge", "Ge", "Ge", "Ge", "Ge", "Ge", "Ge", "Ge", "Ge", "Ge", "Ge", "Ge", "Ge", "Ge", "Ge", "Ge", "Ge", "Ge", "Ge", "Ge", "Ge", "Ge", "Ge", "Ge", "Ge", "Ge", "Ge", "Ge", "Ge", "Ge", "Ge", "Ge", "Ge", "Ge", "Ge", "Ge", "Ge", "Ge", "Ge", "Ge", "Ge", "Ge", "Ge", "Ge", "Ge", "Ge", "Ge", "Ge", "Ge", "Ge", "Ge", "Ge", "Ge", "Ge", "Ge", "Ge", "Ge", "Ge", "Ge", "Ge", "Ge", "Ge", "Pt", "Ge", "Ge", "Ge", "Ge", "Ge", "Pt", "Pt", "Pt", "Pt", "Pt", "Pt", "Pt", "Pt", "Pt", "Pt", "Pt", "Pt", "Ti", "Ti", "Ti", "Ti", "Ti", "Ti", "Pt", "Pt", "Pt", "Pt", "Pt", "Pt", "Pt", "Pt", "Pt", "Pt", "Pt", "Pt", "Pt", "Pt", "Pt", "Pt", "Pt", "Pt", "Pt", "Pt", "Pt", "Pt", "Pt", "Pt", "Ti", "Ti", "Ti", "Ti", "Ti", "Ti", "Pt", "Pt", "Pt", "Pt", "Pt", "Pt", "Pt", "Pt", "Pt", "Pt", "Pt", "Pt"], "cartesian_positions_angstrom": [[-8.679, 4.869, -16.149], [-3.36, 4.868, -16.148], [-6.02, 2.064, -16.16], [-0.653, 2.022, -16.066], [-11.386, 2.028, -16.068], [-6.02, 4.887, -16.058], [-8.687, 2.039, -16.046], [-3.351, 2.039, -16.046], [-11.37, 4.881, -16.022], [-0.668, 4.88, -16.02], [-14.046, 4.907, -15.974], [-14.047, 2.011, -15.997], [-2.058, 0.6, -14.134], [-9.985, 0.598, -14.139], [-4.704, 0.638, -14.141], [-7.339, 0.639, -14.137], [-9.984, 3.478, -14.123], [-2.059, 3.478, -14.126], [-4.701, 3.467, -14.109], [-7.342, 3.466, -14.114], [-15.444, 3.43, -14.014], [-12.654, 3.428, -14.014], [-12.651, 0.598, -13.872], [-15.444, 0.602, -13.866], [-6.02, 2.065, -12.562], [-3.448, 4.892, -12.548], [-8.59, 4.89, -12.548], [-10.992, 2.051, -12.442], [-1.05, 2.055, -12.44], [-14.045, 2.035, -12.288], [-12.815, 4.742, -11.925], [-15.259, 4.743, -11.926], [-3.914, 5.662, -10.202], [-8.121, 5.661, -10.202], [-6.018, 1.333, -10.199], [-10.102, 1.489, -10.112], [-1.929, 1.486, -10.111], [-14.041, 1.409, -9.865], [-0.018, 5.68, -9.83], [-12.01, 5.682, -9.828], [-6.019, 2.805, -8.144], [-4.007, 4.282, -8.113], [-8.03, 4.282, -8.112], [-2.023, 2.832, -8.046], [-10.013, 2.832, -8.044], [-14.045, 2.889, -7.96], [-0.021, 4.209, -7.937], [-12.015, 4.208, -7.937], [-14.047, 1.419, -6.02], [-10.033, 1.419, -6.02], [-6.02, 1.419, -6.02], [-2.007, 1.419, -6.02], [-12.04, 0.0, -6.02], [-8.027, 0.0, -6.02], [-4.013, 0.0, -6.02], [0.0, 0.0, -6.02], [-12.04, 4.257, -4.013], [-8.027, 4.257, -4.013], [-4.013, 4.257, -4.013], [0.0, 4.257, -4.013], [-10.033, 2.838, -4.013], [-6.02, 2.838, -4.013], [-2.007, 2.838, -4.013], [-14.047, 2.838, -4.013], [-10.033, 1.419, -2.007], [-6.02, 1.419, -2.007], [-2.007, 1.419, -2.007], [-14.047, 1.419, -2.007], [-8.027, 0.0, -2.007], [-4.013, 0.0, -2.007], [0.0, 0.0, -2.007], [-12.04, 0.0, -2.007], [-8.027, 4.257, 0.0], [-4.013, 4.257, 0.0], [0.0, 4.257, 0.0], [-12.04, 4.257, 0.0], [-6.02, 2.838, 0.0], [-2.007, 2.838, 0.0], [-14.047, 2.838, 0.0], [-10.033, 2.838, 0.0], [-6.02, 1.419, 2.007], [-2.007, 1.419, 2.007], [-14.047, 1.419, 2.007], [-10.033, 1.419, 2.007], [-4.013, 0.0, 2.007], [0.0, 0.0, 2.007], [-12.04, 0.0, 2.007], [-8.027, 0.0, 2.007], [-4.013, 4.257, 4.013], [0.0, 4.257, 4.013], [-12.04, 4.257, 4.013], [-8.027, 4.257, 4.013], [-2.007, 2.838, 4.013], [-14.047, 2.838, 4.013], [-10.033, 2.838, 4.013], [-6.02, 2.838, 4.013], [-2.007, 1.419, 6.02], [-14.047, 1.419, 6.02], [-10.033, 1.419, 6.02], [-6.02, 1.419, 6.02], [0.0, 0.0, 6.02], [-12.04, 0.0, 6.02], [-8.027, 0.0, 6.02], [-4.013, 0.0, 6.02], [-8.029, 4.217, 7.961], [-5.988, 2.858, 7.984], [-10.07, 2.856, 7.985], [-3.972, 4.262, 8.046], [-12.085, 4.262, 8.046], [-1.979, 2.814, 8.089], [-14.077, 2.814, 8.089], [-0.001, 4.306, 8.114], [-8.03, 5.676, 9.883], [-6.029, 1.373, 9.911], [-10.032, 1.372, 9.914], [-4.032, 5.672, 10.076], [-12.029, 5.671, 10.077], [-2.046, 1.447, 10.183], [-14.013, 1.449, 10.185], [-0.003, 0.022, 10.221], [-6.071, 2.843, 11.808], [-9.989, 2.843, 11.81], [-8.03, 4.316, 11.864], [-4.18, 4.34, 12.148], [-11.879, 4.343, 12.15], [-2.145, 2.898, 12.222], [-13.913, 2.901, 12.223], [-0.003, 4.199, 12.226], [-6.75, 1.903, 13.979], [-9.297, 1.914, 13.982], [-8.038, 5.373, 14.001], [-5.312, 5.016, 14.388], [-10.748, 5.016, 14.389], [-2.601, 2.131, 14.547], [-13.453, 2.134, 14.548], [0.002, 4.982, 14.566], [-6.676, 3.521, 15.909], [-9.385, 3.521, 15.912], [-4.016, 0.703, 16.034], [-12.045, 0.704, 16.037], [-4.005, 3.558, 16.072], [-12.054, 3.56, 16.081], [-1.336, 0.71, 16.098], [-14.72, 0.712, 16.103], [-1.333, 3.56, 16.13], [-14.723, 3.559, 16.134], [-9.388, 0.731, 16.268], [-6.678, 0.734, 16.268], [-5.351, 2.208, 18.0], [-10.714, 2.21, 18.006], [-2.688, 4.965, 18.004], [-13.368, 4.965, 18.011], [0.001, 2.138, 18.037], [-8.035, 4.905, 18.04], [-8.038, 2.237, 18.094], [-5.345, 4.938, 18.098], [-10.722, 4.943, 18.112], [-2.675, 2.114, 18.114], [-13.375, 2.113, 18.126], [0.004, 4.992, 18.148], [-4.009, 3.556, 20.051], [-1.337, 0.717, 20.077], [-9.377, 3.568, 20.074], [-6.698, 0.729, 20.026], [-14.714, 3.551, 20.08], [-12.041, 0.718, 20.08], [-6.692, 3.563, 20.059], [-4.017, 0.718, 20.048], [-12.049, 3.555, 20.08], [-9.37, 0.724, 20.044], [-1.333, 3.557, 20.066], [-14.71, 0.721, 20.09], [-5.356, 4.978, 21.995], [-2.67, 2.145, 22.016], [-10.722, 4.975, 22.044], [-8.042, 2.141, 22.009], [0.016, 4.97, 22.048], [-13.378, 2.141, 22.063], [-5.354, 2.132, 22.001], [-2.677, 4.98, 22.01], [-10.714, 2.13, 22.029], [-8.037, 4.994, 22.005], [0.001, 2.131, 22.025], [-13.38, 4.979, 22.034], [-4.016, 3.564, 23.953], [-1.329, 0.715, 23.987], [-9.375, 3.56, 23.988], [-6.695, 0.723, 23.941], [-14.711, 3.55, 24.045], [-12.052, 0.723, 24.047], [-6.694, 3.564, 23.949], [-4.012, 0.722, 23.943], [-12.048, 3.552, 24.044], [-9.378, 0.718, 23.985], [-1.332, 3.558, 23.991], [-14.708, 0.722, 24.049]]}, "structure_relaxed_in_r2scan": {"lattice_angstrom": [[0.0, 5.676, 0.0], [-16.053, 0.0, 0.0], [0.667, -2.737, 41.919]], "species": ["Pt", "Pt", "Pt", "Pt", "Pt", "Ti", "Ti", "Ti", "Ti", "Ti", "Pt", "Ti", "Pt", "Pt", "Pt", "Pt", "Pt", "Pt", "Pt", "Pt", "Pt", "Pt", "Pt", "Pt", "Ge", "Ge", "Ge", "Ge", "Ge", "Ge", "Ge", "Ge", "Ge", "Ge", "Ge", "Ge", "Ge", "Ge", "Ge", "Ge", "Ge", "Ge", "Ge", "Ge", "Ge", "Ge", "Ge", "Ge", "Ge", "Ge", "Ge", "Ge", "Ge", "Ge", "Ge", "Ge", "Ge", "Ge", "Ge", "Ge", "Ge", "Ge", "Ge", "Ge", "Ge", "Ge", "Ge", "Ge", "Ge", "Ge", "Ge", "Ge", "Ge", "Ge", "Ge", "Ge", "Ge", "Ge", "Ge", "Ge", "Ge", "Ge", "Ge", "Ge", "Ge", "Ge", "Ge", "Ge", "Ge", "Ge", "Ge", "Ge", "Ge", "Ge", "Ge", "Ge", "Ge", "Ge", "Ge", "Ge", "Ge", "Ge", "Ge", "Ge", "Ge", "Ge", "Ge", "Ge", "Ge", "Ge", "Ge", "Ge", "Ge", "Ge", "Ge", "Ge", "Ge", "Ge", "Ge", "Ge", "Ge", "Ge", "Ge", "Ge", "Ge", "Ge", "Ge", "Ge", "Ge", "Ge", "Pt", "Ge", "Ge", "Ge", "Ge", "Ge", "Pt", "Pt", "Pt", "Pt", "Pt", "Pt", "Pt", "Pt", "Pt", "Pt", "Pt", "Pt", "Ti", "Ti", "Ti", "Ti", "Ti", "Ti", "Pt", "Pt", "Pt", "Pt", "Pt", "Pt", "Pt", "Pt", "Pt", "Pt", "Pt", "Pt", "Pt", "Pt", "Pt", "Pt", "Pt", "Pt", "Pt", "Pt", "Pt", "Pt", "Pt", "Pt", "Ti", "Ti", "Ti", "Ti", "Ti", "Ti", "Pt", "Pt", "Pt", "Pt", "Pt", "Pt", "Pt", "Pt", "Pt", "Pt", "Pt", "Pt"], "cartesian_positions_angstrom": [[-8.687, 4.867, -16.088], [-3.356, 4.863, -16.089], [-6.022, 2.065, -16.1], [-0.649, 2.025, -16.008], [-11.39, 2.025, -16.008], [-6.021, 4.879, -15.998], [-8.69, 2.046, -15.992], [-3.352, 2.045, -15.993], [-11.392, 4.856, -15.948], [-0.649, 4.855, -15.949], [-14.047, 4.913, -15.933], [-14.048, 2.036, -15.927], [-2.059, 0.598, -14.121], [-9.982, 0.6, -14.12], [-4.701, 0.632, -14.139], [-7.34, 0.633, -14.14], [-9.982, 3.476, -14.096], [-2.059, 3.474, -14.096], [-4.7, 3.464, -14.105], [-7.341, 3.465, -14.104], [-15.447, 3.407, -13.91], [-12.647, 3.407, -13.913], [-12.643, 0.589, -13.851], [-15.451, 0.589, -13.853], [-6.02, 2.057, -12.579], [-3.451, 4.888, -12.554], [-8.59, 4.89, -12.553], [-11.007, 2.035, -12.443], [-1.034, 2.033, -12.445], [-14.046, 2.033, -12.258], [-12.857, 4.769, -11.875], [-15.23, 4.771, -11.876], [-3.9, 5.673, -10.198], [-8.139, 5.673, -10.198], [-6.019, 1.344, -10.202], [-10.13, 1.494, -10.102], [-1.907, 1.492, -10.103], [-14.046, 1.384, -9.851], [-0.022, 5.682, -9.805], [-12.015, 5.684, -9.805], [-6.019, 2.82, -8.142], [-4.003, 4.283, -8.112], [-8.035, 4.284, -8.111], [-2.024, 2.838, -8.041], [-10.015, 2.839, -8.04], [-14.046, 2.885, -7.965], [-0.022, 4.206, -7.927], [-12.017, 4.206, -7.927], [-14.047, 1.419, -6.02], [-10.033, 1.419, -6.02], [-6.02, 1.419, -6.02], [-2.007, 1.419, -6.02], [-12.04, 0.0, -6.02], [-8.027, 0.0, -6.02], [-4.013, 0.0, -6.02], [0.0, 0.0, -6.02], [-12.04, 4.257, -4.013], [-8.027, 4.257, -4.013], [-4.013, 4.257, -4.013], [0.0, 4.257, -4.013], [-10.033, 2.838, -4.013], [-6.02, 2.838, -4.013], [-2.007, 2.838, -4.013], [-14.047, 2.838, -4.013], [-10.033, 1.419, -2.007], [-6.02, 1.419, -2.007], [-2.007, 1.419, -2.007], [-14.047, 1.419, -2.007], [-8.027, 0.0, -2.007], [-4.013, 0.0, -2.007], [0.0, 0.0, -2.007], [-12.04, 0.0, -2.007], [-8.027, 4.257, 0.0], [-4.013, 4.257, 0.0], [0.0, 4.257, 0.0], [-12.04, 4.257, 0.0], [-6.02, 2.838, 0.0], [-2.007, 2.838, 0.0], [-14.047, 2.838, 0.0], [-10.033, 2.838, 0.0], [-6.02, 1.419, 2.007], [-2.007, 1.419, 2.007], [-14.047, 1.419, 2.007], [-10.033, 1.419, 2.007], [-4.013, 0.0, 2.007], [0.0, 0.0, 2.007], [-12.04, 0.0, 2.007], [-8.027, 0.0, 2.007], [-4.013, 4.257, 4.013], [0.0, 4.257, 4.013], [-12.04, 4.257, 4.013], [-8.027, 4.257, 4.013], [-2.007, 2.838, 4.013], [-14.047, 2.838, 4.013], [-10.033, 2.838, 4.013], [-6.02, 2.838, 4.013], [-2.007, 1.419, 6.02], [-14.047, 1.419, 6.02], [-10.033, 1.419, 6.02], [-6.02, 1.419, 6.02], [0.0, 0.0, 6.02], [-12.04, 0.0, 6.02], [-8.027, 0.0, 6.02], [-4.013, 0.0, 6.02], [-8.028, 4.216, 7.947], [-5.993, 2.855, 7.986], [-10.062, 2.855, 7.986], [-3.979, 4.257, 8.046], [-12.076, 4.257, 8.046], [-1.986, 2.817, 8.094], [-14.069, 2.817, 8.094], [-0.001, 4.296, 8.118], [-8.028, 5.665, 9.868], [-6.03, 1.371, 9.916], [-10.027, 1.37, 9.916], [-4.036, 5.668, 10.072], [-12.02, 5.667, 10.072], [-2.049, 1.437, 10.183], [-14.007, 1.437, 10.182], [-0.001, 0.022, 10.222], [-6.055, 2.841, 11.82], [-10.003, 2.839, 11.822], [-8.03, 4.299, 11.833], [-4.182, 4.354, 12.154], [-11.874, 4.353, 12.154], [-2.161, 2.894, 12.228], [-13.895, 2.892, 12.227], [-0.0, 4.192, 12.239], [-6.775, 1.962, 14.0], [-9.281, 1.969, 14.005], [-8.036, 5.412, 13.936], [-5.279, 5.004, 14.423], [-10.779, 5.005, 14.422], [-2.596, 2.137, 14.579], [-13.459, 2.137, 14.578], [0.001, 4.973, 14.598], [-6.658, 3.545, 15.962], [-9.402, 3.547, 15.968], [-3.999, 0.71, 16.065], [-12.056, 0.711, 16.067], [-3.988, 3.57, 16.105], [-12.068, 3.57, 16.108], [-1.33, 0.711, 16.118], [-14.723, 0.711, 16.12], [-1.326, 3.556, 16.161], [-14.727, 3.554, 16.163], [-9.405, 0.712, 16.205], [-6.654, 0.713, 16.2], [-5.361, 2.161, 17.966], [-10.7, 2.16, 17.97], [-2.683, 4.983, 17.98], [-13.372, 4.982, 17.984], [0.0, 2.124, 18.014], [-8.031, 4.952, 17.996], [-8.036, 2.221, 18.08], [-5.351, 4.953, 18.092], [-10.714, 4.955, 18.102], [-2.68, 2.111, 18.102], [-13.371, 2.112, 18.111], [0.003, 4.991, 18.128], [-4.009, 3.561, 20.027], [-1.334, 0.719, 20.055], [-9.378, 3.562, 20.051], [-6.698, 0.733, 20.012], [-14.713, 3.552, 20.045], [-12.046, 0.713, 20.058], [-6.694, 3.558, 20.038], [-4.014, 0.715, 20.035], [-12.049, 3.561, 20.05], [-9.372, 0.729, 20.024], [-1.334, 3.555, 20.035], [-14.713, 0.722, 20.064], [-5.359, 4.98, 21.966], [-2.67, 2.146, 21.982], [-10.72, 4.983, 22.008], [-8.044, 2.14, 21.98], [0.017, 4.972, 22.007], [-13.376, 2.137, 22.019], [-5.353, 2.144, 21.958], [-2.673, 4.969, 21.973], [-10.712, 2.143, 21.986], [-8.04, 4.98, 21.968], [0.003, 2.142, 21.988], [-13.376, 4.967, 21.996], [-4.016, 3.562, 23.914], [-1.329, 0.714, 23.94], [-9.375, 3.567, 23.947], [-6.696, 0.725, 23.898], [-14.711, 3.548, 23.987], [-12.052, 0.726, 24.0], [-6.695, 3.564, 23.912], [-4.014, 0.722, 23.898], [-12.049, 3.549, 23.987], [-9.379, 0.717, 23.943], [-1.333, 3.563, 23.949], [-14.709, 0.727, 23.996]]}}, {"contact_face": "(100)", "contact_strains_percent": [2.4, -3.5], "area_angstrom2": 91.1, "formula": "Ge104Pt67Ti18", "electron_barrier_eV": 0.48, "hole_barrier_eV": 0.18, "interface_energy_J_per_m2": 0.54, "rough_electron_barriers_at_the_semiconductors_upper_and_lower_faces_from_the_field_in_its_middle_eV": [0.54, 0.42], "k_mesh": [4, 2, 1], "largest_force_eV_per_angstrom": 0.083, "relaxation_settled": true, "thickest_mixed_layer_angstrom": 2.3, "contact_atoms": 85, "contact_atoms_over_3.6_angstrom_from_the_semiconductors": 58, "structure_from_the_learned_potential": {"lattice_angstrom": [[8.027, 0.0, 0.0], [0.0, 11.351, 0.0], [1.254, -1.56, 40.067]], "species": ["Pt", "Pt", "Pt", "Pt", "Ti", "Ti", "Ti", "Ti", "Pt", "Pt", "Ti", "Ti", "Pt", "Pt", "Pt", "Pt", "Pt", "Pt", "Pt", "Pt", "Pt", "Pt", "Pt", "Pt", "Ge", "Ge", "Ge", "Ge", "Ge", "Ge", "Ge", "Ge", "Ge", "Ge", "Ge", "Ge", "Ge", "Ge", "Ge", "Ge", "Ge", "Ge", "Ge", "Ge", "Ge", "Ge", "Ge", "Ge", "Ge", "Ge", "Ge", "Ge", "Ge", "Ge", "Ge", "Ge", "Ge", "Ge", "Ge", "Ge", "Ge", "Ge", "Ge", "Ge", "Ge", "Ge", "Ge", "Ge", "Ge", "Ge", "Ge", "Ge", "Ge", "Ge", "Ge", "Ge", "Ge", "Ge", "Ge", "Ge", "Ge", "Ge", "Ge", "Ge", "Ge", "Ge", "Ge", "Ge", "Ge", "Ge", "Ge", "Ge", "Ge", "Ge", "Ge", "Ge", "Ge", "Ge", "Ge", "Ge", "Ge", "Ge", "Ge", "Ge", "Ge", "Ge", "Ge", "Ge", "Ge", "Ge", "Ge", "Ge", "Ge", "Ge", "Ge", "Ge", "Ge", "Ge", "Ge", "Pt", "Ge", "Ge", "Ge", "Ge", "Ge", "Ge", "Ge", "Ge", "Ge", "Pt", "Pt", "Pt", "Pt", "Pt", "Pt", "Pt", "Pt", "Pt", "Pt", "Pt", "Pt", "Ti", "Ti", "Ti", "Ti", "Ti", "Ti", "Pt", "Pt", "Pt", "Pt", "Pt", "Pt", "Pt", "Pt", "Pt", "Pt", "Pt", "Pt", "Pt", "Pt", "Pt", "Pt", "Pt", "Pt", "Ti", "Ti", "Ti", "Ti", "Ti", "Ti", "Pt", "Pt", "Pt", "Pt", "Pt", "Pt", "Pt", "Pt", "Pt", "Pt", "Pt", "Pt", "Pt", "Pt", "Pt", "Pt", "Pt", "Pt"], "cartesian_positions_angstrom": [[3.59, 1.287, -16.148], [7.603, 1.288, -16.149], [7.582, 8.76, -16.136], [3.569, 8.76, -16.135], [5.574, 10.653, -16.125], [1.561, 10.653, -16.124], [1.596, 3.122, -16.064], [5.609, 3.122, -16.063], [7.621, 4.975, -16.044], [3.608, 4.976, -16.044], [1.576, 6.883, -15.984], [5.59, 6.883, -15.984], [1.601, 1.197, -14.299], [5.614, 1.197, -14.299], [7.627, 10.753, -14.218], [3.614, 10.753, -14.218], [5.546, 8.839, -14.217], [1.532, 8.839, -14.217], [1.598, 4.988, -14.046], [5.612, 4.988, -14.046], [7.525, 6.956, -14.012], [3.512, 6.956, -14.011], [3.627, 3.02, -13.72], [7.641, 3.02, -13.72], [3.683, 5.102, -12.436], [7.696, 5.102, -12.436], [5.681, 2.53, -12.293], [1.668, 2.53, -12.293], [4.37, 9.876, -12.051], [0.357, 9.876, -12.052], [2.528, 8.316, -12.001], [6.541, 8.316, -12.001], [0.082, 0.022, -10.087], [4.095, 0.022, -10.087], [2.054, 1.452, -10.084], [6.068, 1.452, -10.084], [3.951, 5.654, -10.029], [7.964, 5.653, -10.029], [1.961, 7.063, -9.96], [5.975, 7.063, -9.96], [4.01, 9.968, -8.05], [8.023, 9.968, -8.05], [2.022, 2.817, -8.045], [6.036, 2.817, -8.044], [4.024, 4.227, -8.036], [8.038, 4.227, -8.036], [1.997, 8.541, -8.01], [6.01, 8.541, -8.01], [6.02, 7.095, -6.02], [6.02, 1.419, -6.02], [2.007, 7.095, -6.02], [2.007, 1.419, -6.02], [0.0, 0.0, -6.02], [0.0, 5.676, -6.02], [4.013, 0.0, -6.02], [4.013, 5.676, -6.02], [0.0, 9.932, -4.013], [0.0, 4.257, -4.013], [4.013, 9.932, -4.013], [4.013, 4.257, -4.013], [2.007, 2.838, -4.013], [2.007, 8.514, -4.013], [6.02, 2.838, -4.013], [6.02, 8.514, -4.013], [2.007, 1.419, -2.007], [2.007, 7.095, -2.007], [6.02, 1.419, -2.007], [6.02, 7.095, -2.007], [4.013, 5.676, -2.007], [4.013, 0.0, -2.007], [0.0, 5.676, -2.007], [0.0, 0.0, -2.007], [4.013, 4.257, 0.0], [4.013, 9.932, 0.0], [0.0, 4.257, 0.0], [0.0, 9.932, 0.0], [6.02, 8.514, 0.0], [6.02, 2.838, 0.0], [2.007, 8.514, 0.0], [2.007, 2.838, 0.0], [6.02, 7.095, 2.007], [6.02, 1.419, 2.007], [2.007, 7.095, 2.007], [2.007, 1.419, 2.007], [0.0, 0.0, 2.007], [0.0, 5.676, 2.007], [4.013, 0.0, 2.007], [4.013, 5.676, 2.007], [0.0, 9.932, 4.013], [0.0, 4.257, 4.013], [4.013, 9.932, 4.013], [4.013, 4.257, 4.013], [2.007, 2.838, 4.013], [2.007, 8.514, 4.013], [6.02, 2.838, 4.013], [6.02, 8.514, 4.013], [2.007, 1.419, 6.02], [2.007, 7.095, 6.02], [6.02, 1.419, 6.02], [6.02, 7.095, 6.02], [4.013, 5.676, 6.02], [4.013, 0.0, 6.02], [0.0, 5.676, 6.02], [0.0, 0.0, 6.02], [6.011, 2.848, 7.98], [2.003, 2.891, 7.983], [7.974, 4.271, 8.004], [8.011, 9.89, 8.021], [4.002, 4.284, 8.024], [4.068, 9.854, 8.056], [1.987, 8.499, 8.09], [6.048, 8.384, 8.145], [2.177, 1.419, 9.916], [7.585, 5.753, 9.927], [6.196, 1.398, 9.938], [3.892, 5.764, 9.994], [4.193, 11.35, 10.029], [0.194, 11.33, 10.034], [1.719, 6.932, 10.011], [5.751, 7.322, 10.329], [6.81, 9.044, 11.898], [7.928, 4.283, 11.922], [1.763, 2.747, 11.95], [5.795, 2.733, 11.96], [3.919, 4.236, 11.958], [1.109, 7.284, 12.444], [4.658, 10.967, 12.468], [0.823, 11.019, 12.476], [4.791, 7.188, 12.559], [4.888, 1.555, 13.994], [0.786, 5.367, 13.996], [6.837, 11.009, 14.025], [0.852, 1.581, 14.022], [0.824, 9.116, 14.066], [6.843, 7.245, 14.096], [2.812, 11.007, 14.105], [4.808, 5.306, 14.106], [4.829, 9.128, 14.126], [2.835, 3.446, 14.148], [6.858, 3.459, 14.147], [2.855, 7.234, 14.163], [6.838, 1.541, 15.985], [6.846, 9.12, 16.019], [2.825, 1.56, 16.01], [6.861, 5.338, 16.026], [2.819, 9.136, 16.035], [2.836, 5.321, 16.037], [0.826, 3.466, 16.079], [0.797, 11.027, 16.091], [4.842, 3.415, 16.097], [4.823, 11.047, 16.107], [0.846, 7.223, 16.111], [4.866, 7.225, 16.128], [0.833, 5.338, 18.059], [0.827, 1.564, 18.045], [0.828, 9.128, 18.055], [4.846, 5.332, 18.059], [4.838, 1.559, 18.072], [4.841, 9.13, 18.059], [6.857, 7.234, 18.062], [6.852, 3.445, 18.046], [6.842, 11.018, 18.051], [2.843, 7.232, 18.063], [2.836, 3.446, 18.051], [2.826, 11.02, 18.052], [6.848, 5.329, 20.019], [6.847, 1.564, 20.016], [6.843, 9.123, 20.016], [2.835, 5.332, 20.022], [2.833, 1.564, 20.018], [2.831, 9.121, 20.014], [0.827, 7.224, 20.025], [0.83, 3.452, 20.024], [0.822, 11.026, 20.016], [4.842, 7.222, 20.024], [4.844, 3.455, 20.028], [4.836, 11.021, 20.022], [0.83, 5.318, 22.004], [0.833, 1.582, 21.986], [0.824, 9.126, 21.974], [4.843, 5.319, 22.005], [4.846, 1.582, 21.988], [4.837, 9.124, 21.976], [6.844, 7.213, 21.976], [6.858, 3.452, 22.025], [6.848, 11.03, 21.968], [2.83, 7.214, 21.976], [2.844, 3.452, 22.025], [2.834, 11.029, 21.968]]}, "structure_relaxed_in_r2scan": {"lattice_angstrom": [[8.027, 0.0, 0.0], [0.0, 11.351, 0.0], [1.255, -1.547, 40.051]], "species": ["Pt", "Pt", "Pt", "Pt", "Ti", "Ti", "Ti", "Ti", "Pt", "Pt", "Ti", "Ti", "Pt", "Pt", "Pt", "Pt", "Pt", "Pt", "Pt", "Pt", "Pt", "Pt", "Pt", "Pt", "Ge", "Ge", "Ge", "Ge", "Ge", "Ge", "Ge", "Ge", "Ge", "Ge", "Ge", "Ge", "Ge", "Ge", "Ge", "Ge", "Ge", "Ge", "Ge", "Ge", "Ge", "Ge", "Ge", "Ge", "Ge", "Ge", "Ge", "Ge", "Ge", "Ge", "Ge", "Ge", "Ge", "Ge", "Ge", "Ge", "Ge", "Ge", "Ge", "Ge", "Ge", "Ge", "Ge", "Ge", "Ge", "Ge", "Ge", "Ge", "Ge", "Ge", "Ge", "Ge", "Ge", "Ge", "Ge", "Ge", "Ge", "Ge", "Ge", "Ge", "Ge", "Ge", "Ge", "Ge", "Ge", "Ge", "Ge", "Ge", "Ge", "Ge", "Ge", "Ge", "Ge", "Ge", "Ge", "Ge", "Ge", "Ge", "Ge", "Ge", "Ge", "Ge", "Ge", "Ge", "Ge", "Ge", "Ge", "Ge", "Ge", "Ge", "Ge", "Ge", "Ge", "Ge", "Ge", "Pt", "Ge", "Ge", "Ge", "Ge", "Ge", "Ge", "Ge", "Ge", "Ge", "Pt", "Pt", "Pt", "Pt", "Pt", "Pt", "Pt", "Pt", "Pt", "Pt", "Pt", "Pt", "Ti", "Ti", "Ti", "Ti", "Ti", "Ti", "Pt", "Pt", "Pt", "Pt", "Pt", "Pt", "Pt", "Pt", "Pt", "Pt", "Pt", "Pt", "Pt", "Pt", "Pt", "Pt", "Pt", "Pt", "Ti", "Ti", "Ti", "Ti", "Ti", "Ti", "Pt", "Pt", "Pt", "Pt", "Pt", "Pt", "Pt", "Pt", "Pt", "Pt", "Pt", "Pt", "Pt", "Pt", "Pt", "Pt", "Pt", "Pt"], "cartesian_positions_angstrom": [[3.586, 1.29, -16.132], [7.6, 1.29, -16.132], [7.597, 8.742, -16.135], [3.584, 8.742, -16.134], [5.582, 10.647, -16.08], [1.569, 10.647, -16.081], [1.589, 3.121, -16.065], [5.603, 3.121, -16.066], [7.613, 4.966, -16.038], [3.6, 4.965, -16.038], [1.575, 6.89, -15.972], [5.588, 6.89, -15.973], [1.588, 1.203, -14.296], [5.601, 1.204, -14.297], [7.623, 10.737, -14.215], [3.61, 10.738, -14.215], [5.555, 8.802, -14.208], [1.541, 8.802, -14.208], [1.609, 4.991, -14.049], [5.622, 4.992, -14.049], [7.552, 6.944, -14.021], [3.538, 6.944, -14.022], [3.631, 3.053, -13.713], [7.644, 3.053, -13.713], [3.698, 5.116, -12.435], [7.712, 5.116, -12.436], [5.693, 2.441, -12.274], [1.68, 2.441, -12.274], [4.363, 9.883, -12.03], [0.351, 9.884, -12.029], [2.511, 8.358, -11.976], [6.526, 8.358, -11.977], [0.073, 0.019, -10.079], [4.086, 0.019, -10.079], [2.045, 1.459, -10.034], [6.058, 1.458, -10.034], [3.941, 5.655, -10.021], [7.954, 5.655, -10.021], [1.944, 7.072, -9.982], [5.957, 7.073, -9.982], [3.998, 9.959, -8.045], [8.011, 9.959, -8.045], [2.03, 2.839, -8.017], [6.043, 2.839, -8.017], [4.032, 4.23, -8.025], [8.045, 4.23, -8.025], [1.988, 8.538, -8.016], [6.001, 8.538, -8.016], [6.02, 7.095, -6.02], [6.02, 1.419, -6.02], [2.007, 7.095, -6.02], [2.007, 1.419, -6.02], [0.0, 0.0, -6.02], [0.0, 5.676, -6.02], [4.013, 0.0, -6.02], [4.013, 5.676, -6.02], [0.0, 9.932, -4.013], [0.0, 4.257, -4.013], [4.013, 9.932, -4.013], [4.013, 4.257, -4.013], [2.007, 2.838, -4.013], [2.007, 8.514, -4.013], [6.02, 2.838, -4.013], [6.02, 8.514, -4.013], [2.007, 1.419, -2.007], [2.007, 7.095, -2.007], [6.02, 1.419, -2.007], [6.02, 7.095, -2.007], [4.013, 5.676, -2.007], [4.013, 0.0, -2.007], [0.0, 5.676, -2.007], [0.0, 0.0, -2.007], [4.013, 4.257, 0.0], [4.013, 9.932, 0.0], [0.0, 4.257, 0.0], [0.0, 9.932, 0.0], [6.02, 8.514, 0.0], [6.02, 2.838, 0.0], [2.007, 8.514, 0.0], [2.007, 2.838, 0.0], [6.02, 7.095, 2.007], [6.02, 1.419, 2.007], [2.007, 7.095, 2.007], [2.007, 1.419, 2.007], [0.0, 0.0, 2.007], [0.0, 5.676, 2.007], [4.013, 0.0, 2.007], [4.013, 5.676, 2.007], [0.0, 9.932, 4.013], [0.0, 4.257, 4.013], [4.013, 9.932, 4.013], [4.013, 4.257, 4.013], [2.007, 2.838, 4.013], [2.007, 8.514, 4.013], [6.02, 2.838, 4.013], [6.02, 8.514, 4.013], [2.007, 1.419, 6.02], [2.007, 7.095, 6.02], [6.02, 1.419, 6.02], [6.02, 7.095, 6.02], [4.013, 5.676, 6.02], [4.013, 0.0, 6.02], [0.0, 5.676, 6.02], [0.0, 0.0, 6.02], [6.02, 2.842, 7.987], [2.008, 2.886, 7.994], [7.974, 4.269, 8.002], [8.01, 9.877, 8.028], [4.008, 4.28, 8.021], [4.061, 9.854, 8.071], [1.985, 8.499, 8.091], [6.036, 8.377, 8.119], [2.197, 1.43, 9.943], [7.563, 5.748, 9.913], [6.229, 1.415, 9.965], [3.846, 5.759, 9.98], [4.222, 11.366, 10.033], [0.215, 11.322, 10.044], [1.688, 6.925, 10.007], [5.726, 7.303, 10.278], [6.846, 8.963, 11.82], [7.902, 4.302, 11.926], [1.758, 2.799, 11.93], [5.789, 2.754, 11.953], [3.918, 4.234, 11.924], [1.077, 7.302, 12.445], [4.664, 10.973, 12.475], [0.792, 11.023, 12.508], [4.819, 7.209, 12.549], [4.862, 1.566, 13.996], [0.797, 5.379, 14.004], [6.82, 11.004, 14.041], [0.832, 1.589, 14.018], [0.857, 9.132, 14.093], [6.857, 7.286, 14.102], [2.806, 11.034, 14.108], [4.811, 5.32, 14.082], [4.814, 9.146, 14.111], [2.827, 3.446, 14.152], [6.848, 3.464, 14.146], [2.859, 7.248, 14.138], [6.842, 1.563, 15.954], [6.842, 9.137, 16.006], [2.827, 1.584, 15.984], [6.854, 5.351, 15.969], [2.836, 9.142, 16.009], [2.831, 5.332, 15.999], [0.824, 3.476, 16.074], [0.806, 11.045, 16.086], [4.844, 3.433, 16.088], [4.838, 11.058, 16.091], [0.836, 7.236, 16.099], [4.853, 7.234, 16.104], [0.83, 5.346, 18.055], [0.83, 1.574, 18.04], [0.821, 9.14, 18.045], [4.845, 5.34, 18.05], [4.833, 1.569, 18.062], [4.847, 9.139, 18.042], [6.851, 7.241, 18.047], [6.85, 3.454, 18.044], [6.845, 11.035, 18.045], [2.838, 7.243, 18.046], [2.835, 3.46, 18.038], [2.83, 11.026, 18.047], [6.848, 5.34, 20.016], [6.848, 1.573, 20.002], [6.848, 9.133, 20.011], [2.835, 5.343, 20.013], [2.836, 1.571, 20.0], [2.833, 9.132, 20.014], [0.828, 7.235, 20.013], [0.829, 3.454, 20.019], [0.829, 11.038, 20.011], [4.841, 7.232, 20.011], [4.84, 3.46, 20.022], [4.846, 11.03, 20.015], [0.83, 5.324, 21.985], [0.83, 1.59, 21.991], [0.824, 9.133, 21.965], [4.843, 5.325, 21.988], [4.844, 1.59, 21.988], [4.837, 9.131, 21.966], [6.845, 7.223, 21.965], [6.853, 3.461, 22.017], [6.848, 11.04, 21.964], [2.831, 7.222, 21.966], [2.839, 3.462, 22.017], [2.833, 11.041, 21.962]]}}], "notes_on_the_results": {"notes": ["at electron barriers under 0.28 eV the Fermi level is inside r²SCAN's own conduction band, whose electrons may hold the barrier up", "in 2 of its 4 cells the two crystals have mixed, so the interface isn't abrupt: the barrier there is that of the mixed layer found, and not of the contact's own crystal and face, and the interface energy includes the heat of that reaction, as far as this thin cell and short search let it go", "the search could add or remove atoms at the chemical potentials given, as if from a reservoir, and the interface energy includes what that gained; had the two crystals been their only source, with pure elements left over, the same cells would give 1.15 J/m², or less if those elements reacted in turn"]}, "run_times": ["structure search with the learned potential PET-MAD, 4 runs (94 to 196 atoms): 640 to 1,311 s each on 16 vCPUs (AMD EPYC).", "r²SCAN relaxation in our DFT code, 2 runs (94 to 146 atoms): 104 to 248 s each on 16 vCPUs (AMD EPYC).", "r²SCAN single point in our DFT code (146 atoms): 892 s on 60 vCPUs (Intel Xeon).", "r²SCAN single point in our DFT code (94 atoms): 141 s on 16 vCPUs (AMD EPYC).", "r²SCAN relaxation in our DFT code, 2 runs (189 to 196 atoms): 130 to 199 s each on 60 vCPUs (AMD EPYC).", "r²SCAN single point in our DFT code, 2 runs (189 to 196 atoms): 188 to 285 s each on 60 vCPUs (AMD EPYC, Intel Xeon)."]}